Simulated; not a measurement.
{"formula": "K", "space_group": "Im-3m", "property": "relaxed structure and ground state", "method": {"name": "optB86b-vdW", "program": "VASP 6.6.1", "in_general": "The crystal is relaxed with density functional theory in VASP, a plane-wave PAW code, using optB86b-vdW, a nonlocal van der Waals functional, with spin. DFT starts from a learned potential's guess (PET-MAD or PET-OMat) where that lies near the starting structure, and from the starting structure too where the guess goes far. A few collinear magnetic orders are tried wherever a moment survives, and the relaxation keeps the starting symmetry unless such an order lowers it. All this is at 0 K, for perfectly ordered crystals, without zero-point energy, spin–orbit coupling or a Hubbard U. VASP gives the energies, forces and stresses, and our own optimiser moves the atoms and the cell, with the stress corrected for the finite cutoff."}, "structure": {"cell": {"a": 5.196}, "sites": [["K", "2a", 0, 0, 0]], "relaxed_in": "optB86b-vdW", "starting_structure": "a measured one from the Crystallography Open Database", "before_relaxation": {"space_group": "Im-3m", "cell": {"a": 5.247}, "sites": [["K", "2a", 0, 0, 0]]}}, "values": {"volume_Å3_per_atom": 70.14, "density_g_per_cm3": 0.93, "formation_energy_eV_per_atom": 0.0, "band_gap_eV": 0.0, "magnetic_order": "none"}, "measured": ["Measured at 78 K: a = 5.247 Å (Barrett, Acta Crystallographica, 1956; COD 9011007). The relaxed volume is 2.9% smaller."], "notes_on_the_results": {"notes": ["Relaxed K: space group Im-3m, 1 atom in the primitive cell, 70.14 Å³ per atom, 0.93 g/cm³", "Neighbours: K has 8 K at 4.50 Å [cube].", "Formation energy: 0.000 eV per atom, from bcc K (space group Im-3m).", "Magnetism: no moments survive from a start with parallel spins. The first, coarse run had moments, which died in the relaxation.", "Band gap (optB86b-vdW): none, so it is a metal. The density of states at the Fermi level, averaged over about 0.1 eV, is 0.75 per eV per atom."]}, "run_times": {"this_calculation": ["VASP, optB86b-vdW single point (1 atom, 4×4×4 k-mesh, spin-polarised, light settings): 10 s on 16 vCPUs (AMD EPYC).", "The learned potential PET-OMat, finite-difference Hessian to precondition DFT's relaxation, 3 runs (1 atom): 8 to 9 s each on 4 vCPUs, summing to 26 s.", "VASP, optB86b-vdW relaxation, 3 runs (1 atom): from 33 s (12×12×12 k-mesh, 3 steps) to 61 s (9×9×9 k-mesh, spin-polarised, 4 steps) on 16 vCPUs, summing to 2.4 min.", "VASP, optB86b-vdW single point with band energies (1 atom, 9×9×9 k-mesh, bands at 72 k-points): 15 s on 16 vCPUs (Intel Xeon).", "Together these used 47 vCPU-minutes."]}}